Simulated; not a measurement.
{"formula": "NH4YbCl3", "space_group": "R3", "property": "refractive index and optical absorption", "method": {"name": "r²SCAN by independent particles, moved to HSE06's gap, without excitons, local fields, phonons or spin–orbit coupling", "program": "dft", "known_error": "We have no test on compounds of ytterbium, and in our tests on 54 other crystals with direct gaps over 1.2 eV, it missed the refractive index measured below the gap by 3% on average."}, "notes": ["The onsets share the error of HSE06's gap. In our tests on two compounds of divalent ytterbium, HSE06's gap without spin–orbit coupling was 0.3 and 0.85 eV narrower than the measured one.", "HSE06 puts ytterbium's filled 4f levels too high, so a gap that starts from them is too narrow, and far too narrow with the coupling.", "The remaining notes are on the crystal's structure and ground state.", "r²SCAN binds trivalent Yb too weakly, by about 0.6 eV for each Yb atom beyond its usual error, and divalent YbCl₂ by 0.4, in our tests against measurement.", "r²SCAN puts ytterbium's filled 4f states too high, so the real gap may be much wider than r²SCAN's.", "The ground state's two gaps alone don't show whether spin–orbit coupling has inverted the bands.", "With spin–orbit coupling a gap in r²SCAN is usually too narrow, unless the bands are inverted, so it needn't be nearer the real one than the gap without."], "caution": "Some of these results are doubtful; see the notes after them.", "structure": {"cell": {"a": 7.38, "c": 9.845}, "sites": [["N", "3a", 0, 0, 0], ["H", "3a", 0, 0, 0.1041], ["H", "9b", 0.133, 0.001, 0.9671], ["Yb", "3a", 0, 0, 0.4594], ["Cl", "9b", 0.0072, 0.4577, 0.951]], "relaxed_in": "r²SCAN", "starting_structure": "a calculated one from the Open Quantum Materials Database"}, "values": {"refractive_index_at_long_wavelengths": 1.66, "electronic_permittivity": 2.74, "refractive_index_at_589_nm": 1.69, "birefringence_at_long_wavelengths": 0.003, "birefringence_at_589_nm": 0.002, "abbe_number": null, "onset_of_direct_absorption_at_1_per_μm_eV": 3.13, "onset_above_band_gap_eV": 0.42, "onset_of_direct_absorption_at_10_per_μm_eV": 4.01, "direct_absorption_at_589_nm_per_μm": 0, "efficiency_of_an_ideal_solar_cell_0.5_μm_thick_by_direct_absorption_percent": 4.5}, "ground_state": {"method": "r²SCAN", "program": "dft", "energy_above_hull_meV_per_atom": 24, "magnetic_order": "none"}, "notes_on_the_results": {"notes": ["The shift to HSE06's gap, of 2.17 eV, is probably set by d or f levels. It would then be false for the other transitions, and this spectrum far from the real one.", "Every transition is moved up by 2.17 eV, which makes the least direct gap 2.73 eV, as in HSE06. That is also its band gap, to within 0.02 eV.", "The transition across r²SCAN's least direct gap, at Γ, is weak: its Kane energy 2|p|²/m is 0.02 eV, as a mean over polarisations (0.01 across c and 0.04 along c). That is summed over the 3 transitions within about 0.03 eV of the lowest. No transition at that point up to 3.0 eV higher has a mean Kane energy of 1 eV.", "Direct absorption that is under 1 per μm, but can still matter in a thick piece, begins at the least direct gap of 2.73 eV.", "Some polarisation reaches 1 per μm at 3.12 eV, and at 3.27 eV all of them do, a spread of 0.15 eV. By axis, it is first reached at 3.12 eV across c and 3.27 eV along c.", "Up to 10 eV, the mean ε₂, smoothed by 0.1 eV, has peaks of 1.3 at 4.2 eV and 0.39 at 6.5 eV.", "The mean index rises by 0.0359 from 656 to 486 nm, for an Abbe number of 19.3, which doesn't count, since the crystal absorbs at or near those wavelengths.", "Sunlight (AM1.5G) offers 3.9 mA/cm² above the band gap of 2.71 eV, of which a film 500 nm thick on a mirror, with no reflection at its front, absorbs 2.0. With only the radiative loss of a perfect absorber with that gap, a film's efficiency would be 4.5%. That is as uncertain as the absorption near the edge.", "The shift exceeds the gap that it corrects, so the strength of the absorption near the edge is uncertain. r²SCAN misplaces the f levels of Yb, so the transitions from or to them are unreliable.", "Spin–orbit coupling, which is left out, narrows the least direct gap by 0.64 eV, and may move the onsets by as much. The absorption at 589 nm could then be much stronger. A solar cell's efficiency could be far from this one."]}, "run_times": {"this_property": ["HSE06 single point with band energies (9 atoms, 108 k-points, bands at 3 k-points): 59 s on 16 vCPUs (Intel Xeon).", "r²SCAN single point with independent-particle optics (9 atoms, 250 k-points, 64 bands, k·p interpolation between the k-points): 76 s on 4 vCPUs (Intel Xeon).", "r²SCAN single point with independent-particle optics (9 atoms, 250 k-points, 1 k-point for the optics, 18 empty bands): 30 s on 4 vCPUs (Intel Xeon).", "Together these used 23 vCPU-minutes."]}}